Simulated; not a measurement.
{"material": "Sc on InGaP₂(001)", "family": "semiconductors under one contact", "design": {"semiconductor": "InGaP2", "face": "(001)", "contact": "Sc"}, "name": "Sc on InGaP₂(001)", "semiconductor": "InGaP2", "semiconductor_face": "(001)", "contact": "Sc", "contact_structure": "hcp", "contact_space_group": "P6_3/mmc", "spin": "none, so any magnetic order is left out", "terminating_element": null, "segregated_element": null, "method": "Periodic cells of alternating semiconductor and contact, each with two interfaces and its own orientation of the contact, which takes the strain. The learned potential PET-MAD chose each cell's endings and arrangement. Our DFT code then relaxed all but the semiconductor's middle in r²SCAN (PAW, 480 eV). A barrier joins r²SCAN's Fermi level to the bulk's HSE06 band edges through the electrostatic potential in that middle, with spin–orbit coupling in the valence edge. It and the interface energy are means of the cell's two interfaces. The interface energy is against the bulk semiconductor and the strained contact, whose strain energy is the learned potential's, at the chemical potentials given, which are in the middle of any range that is left free, and against the pure element for any added atoms. That with no reservoir has each cell at the potentials that favour it least, of those that the two crystals allow with the difference between the two mixed elements held as given. A relaxation has settled once its forces are under 0.12 eV/Å and the next step promises under 0.03 eV, or once they are under 0.35 eV/Å and two steps have gained under 0.03 eV.", "check_against_measurements": {"summary": "The calculated electron barriers were compared with 84 published values, for cleanly laid metals and a few silicides on 16 semiconductors, and their difference between two semiconductors under one contact was 0.42 eV off (root mean square), or 0.38 eV without two partly finished cases. Diamond, SiC, GaN and ZnO were then set aside, as their barriers had been 0.6 to 1.2 eV off in separate checks of changing the contact, and on the other eleven it was 0.30 eV off, against 0.58 eV for predicting none, with barriers that were 0.16 eV too low on average, and nearly 0.4 eV on ZnS, ZnTe and CdTe. The difference between two contacts on one III–V crystal was worse than predicting none, and so was that between two nitrides or other such compounds on Si or Ge. On Ge, counting a later comparison, six of the seven contacts that were calculated under 0.35 eV measure 0.49 to 0.60. The ordered alloys, InAs, GaSb, AlSb, AlP, BP, BAs, BeTe, CdSe, the polar faces of CdS, compound contacts on any of these but Si and Ge, hole barriers, interface energies and the effect of changing the face are unchecked.", "properties": {"electron barrier": {"bar": "missed, with an error in a change of 0.42 eV, against a bar of 0.40 and 1.50 for predicting no change, once two partly finished cases are counted", "least_change_taken_as_resolved": "0.45 eV"}}, "failed": {"a barrier's change between two contacts on one III–V crystal": "an error in a change of 0.22 eV, against a bar of 0.40 and 0.17 for predicting no change", "a barrier's change between two nitrides or other such compounds on Si or Ge": "an error in a change of 0.36 eV, against a bar of 0.40 and 0.26 for predicting no change"}}, "notes": ["every interface is clean and at 0 K; the search lets the outer 3 to 4 Å of each crystal mix, which for a reactive metal can take up most or all of the contact, as that may be only 11 Å thick", "the search is short and can miss the lowest arrangement, and the barriers have no image lowering or band bending", "the k-mesh is shifted to leave out the zone's centre, so states at a band's very edge aren't sampled; a negative barrier means that the Fermi level lies in the band, and its size is rough", "VASP supplied the band edges' small steps from the k-mesh to the true extrema, and the spin–orbit shift", "the two mixed elements' chemical potentials differ as the energies of formation of InP and GaP do, or as nearly as the contact allows", "InGaP₂ is an ordered crystal, which stands for the alloy with equal parts"], "caution": "Some of these results are doubtful; see the notes after them.", "electron_barrier_eV": 0.6, "hole_barrier_eV": 1.13, "hse06_band_gap_eV": 1.73, "interface_energy_J_per_m2": -3.69, "interface_energy_with_no_reservoir_J_per_m2": -3.41, "values_are": "means over the cells", "cells_without_a_result": 0, "barrier_standard_error_eV": 0.36, "barrier_standard_error_is": "from the difference between a cell's two interfaces", "chemical_potentials_against_the_elements_eV": {"In": -0.35, "Ga": -0.64, "P": -0.35, "Sc": 0.0}, "cells": [{"contact_face": "(0001)", "contact_strains_percent": [-1.8, -5.5], "area_angstrom2": 80.1, "formula": "Ga20In20P48Sc58", "electron_barrier_eV": 0.6, "hole_barrier_eV": 1.13, "interface_energy_J_per_m2": -3.69, "rough_electron_barriers_at_the_semiconductors_upper_and_lower_faces_from_the_field_in_its_middle_eV": [0.96, 0.25], "depth_of_the_deepest_atom_whose_bonding_differs_from_the_bulks_angstrom": 4.1, "k_mesh": [6, 2, 1], "largest_force_eV_per_angstrom": 0.036, "relaxation_settled": true, "thickest_mixed_layer_angstrom": 7.1, "contact_atoms": 58, "contact_atoms_over_3.6_angstrom_from_the_semiconductors": 16, "structure_from_the_learned_potential": {"lattice_angstrom": [[4.002, 4.002, 0.0], [-12.006, 8.004, 0.0], [6.111, -3.155, 40.396]], "species": ["P", "P", "Sc", "In", "Sc", "Sc", "Sc", "Sc", "Sc", "Sc", "P", "P", "Sc", "Sc", "P", "P", "In", "Sc", "Sc", "Sc", "In", "Sc", "In", "In", "Sc", "P", "P", "P", "P", "P", "Sc", "Ga", "Ga", "Ga", "Ga", "Ga", "P", "P", "P", "P", "P", "In", "In", "In", "In", "In", "P", "P", "P", "P", "P", "Ga", "Ga", "Ga", "Ga", "Ga", "P", "P", "P", "P", "P", "In", "In", "In", "In", "In", "P", "P", "P", "P", "P", "Ga", "Ga", "Ga", "Ga", "Ga", "P", "P", "P", "P", "P", "In", "In", "In", "In", "In", "P", "P", "P", "P", "Ga", "Ga", "Ga", "Ga", "Ga", "Sc", "Sc", "P", "Sc", "Sc", "P", "Sc", "Sc", "Sc", "P", "Sc", "P", "P", "P", "Sc", "P", "Sc", "Sc", "Sc", "Sc", "Sc", "Sc", "Sc", "P", "Sc", "Sc", "Sc", "Sc", "Sc", "Sc", "Sc", "Sc", "Sc", "Sc", "Sc", "Sc", "Sc", "Sc", "Sc", "Sc", "Sc", "Sc", "Sc", "Sc", "Sc", "Sc", "Sc", "Sc", "Sc", "Sc", "Sc"], "cartesian_positions_angstrom": [[-5.885, 7.954, -15.088], [-9.86, 8.408, -14.875], [-8.303, 6.309, -14.81], [1.774, 4.284, -14.503], [-7.718, 10.114, -14.429], [-1.187, 4.699, -14.335], [-3.376, 6.908, -14.679], [-3.488, 3.058, -14.43], [-5.605, 5.249, -13.922], [0.242, 1.868, -13.647], [-1.387, 6.918, -12.642], [-7.589, 6.089, -12.294], [-9.655, 7.749, -12.318], [-5.456, 8.044, -12.372], [-1.707, 3.156, -12.258], [-7.543, 9.534, -11.99], [3.138, 3.809, -11.725], [-3.222, 5.254, -11.726], [0.325, 4.949, -11.725], [-6.24, 4.656, -10.594], [1.568, 1.689, -10.171], [-7.612, 7.849, -9.954], [-6.0, 10.333, -9.619], [-4.531, 7.084, -9.58], [-1.972, 2.874, -9.662], [-4.035, 4.49, -9.173], [-0.179, 4.937, -9.243], [-8.196, 9.89, -8.349], [-7.715, 6.049, -8.262], [-0.156, 1.698, -8.295], [-2.109, 6.002, -7.913], [-7.938, 8.01, -6.924], [-3.885, 3.302, -6.992], [-4.044, 8.066, -7.073], [0.014, -0.174, -6.976], [0.174, 3.739, -7.193], [-9.982, 7.968, -5.711], [-1.978, 7.981, -5.779], [-5.947, 8.02, -5.678], [2.01, 3.986, -5.724], [-1.887, 4.078, -5.857], [-6.003, 10.005, -4.164], [-2.001, 6.003, -4.164], [-6.003, 6.003, -4.164], [2.001, 2.001, -4.164], [-2.001, 2.001, -4.164], [-8.004, 6.003, -2.616], [0.0, 6.003, -2.616], [-4.002, 6.003, -2.616], [-8.004, 10.005, -2.616], [0.0, 2.001, -2.616], [-8.004, 8.004, -1.308], [-4.002, 4.002, -1.308], [-4.002, 8.004, -1.308], [0.0, 0.0, -1.308], [0.0, 4.002, -1.308], [-10.005, 8.004, 0.0], [-2.001, 8.004, 0.0], [-6.003, 8.004, 0.0], [2.001, 4.002, 0.0], [-2.001, 4.002, 0.0], [-6.003, 10.005, 1.549], [-2.001, 6.003, 1.549], [-6.003, 6.003, 1.549], [2.001, 2.001, 1.549], [-2.001, 2.001, 1.549], [-8.004, 6.003, 3.098], [0.0, 6.003, 3.098], [-4.002, 6.003, 3.098], [-8.004, 10.005, 3.098], [0.0, 2.001, 3.098], [-8.004, 8.004, 4.406], [-4.002, 4.002, 4.406], [-4.002, 8.004, 4.406], [0.0, 0.0, 4.406], [0.0, 4.002, 4.406], [-10.018, 8.142, 5.708], [-1.986, 7.97, 5.753], [-6.013, 7.946, 5.638], [1.994, 3.998, 5.75], [-1.984, 3.937, 5.759], [-6.187, 10.019, 6.978], [-6.03, 6.015, 7.249], [-2.009, 5.939, 7.298], [-1.585, 1.962, 7.351], [1.606, 2.08, 7.462], [-8.211, 5.986, 8.573], [-8.079, 10.154, 8.634], [-4.062, 6.118, 8.86], [-0.441, 5.943, 9.408], [-8.329, 8.045, 9.709], [-2.006, 1.412, 9.88], [-10.964, 8.78, 10.087], [-4.786, 4.216, 10.187], [-3.816, 8.432, 10.313], [-6.309, 10.066, 10.43], [-0.067, 3.46, 10.506], [-6.325, 7.523, 11.026], [-2.628, 6.06, 11.132], [3.174, 4.209, 12.106], [1.425, 2.137, 12.269], [-3.267, 2.577, 11.992], [-5.864, 5.092, 12.556], [-8.66, 8.382, 12.505], [-1.272, 4.539, 12.576], [-5.194, 8.633, 13.023], [-7.084, 10.47, 13.252], [-3.462, 6.798, 13.58], [-7.377, 6.619, 14.032], [-0.04, 3.068, 14.194], [1.716, 5.458, 14.238], [-1.048, 6.401, 14.706], [-2.945, 4.251, 14.642], [2.957, 3.06, 15.146], [-9.678, 7.28, 15.352], [-5.099, 6.206, 15.498], [-3.536, 8.635, 15.657], [-7.021, 8.654, 15.568], [0.893, 1.354, 16.013], [-2.122, 2.011, 16.908], [0.802, 3.224, 17.739], [-4.678, 4.098, 17.803], [-1.662, 5.158, 17.666], [-6.82, 6.601, 18.17], [-3.747, 7.299, 18.328], [-9.032, 9.01, 17.937], [-5.739, 9.679, 18.145], [-7.947, 11.895, 17.961], [0.261, 4.986, 20.284], [-0.524, 1.864, 20.353], [-1.972, 6.985, 20.713], [-2.819, 3.957, 20.508], [-8.108, 5.263, 20.839], [-5.072, 6.145, 20.839], [-10.264, 7.621, 20.626], [-7.225, 8.512, 20.717], [-9.491, 10.848, 20.654], [-2.414, 1.71, 22.953], [0.463, 2.983, 23.33], [-4.604, 4.253, 23.226], [-1.541, 5.175, 23.238], [-6.91, 6.745, 23.586], [-3.755, 7.336, 23.534], [-8.934, 9.239, 23.266], [-5.82, 9.814, 23.286], [-7.79, 12.086, 23.207]]}, "structure_relaxed_in_r2scan": {"lattice_angstrom": [[4.002, 4.002, 0.0], [-12.006, 8.004, 0.0], [6.052, -3.133, 40.386]], "species": ["P", "P", "Sc", "In", "Sc", "Sc", "Sc", "Sc", "Sc", "Sc", "P", "P", "Sc", "Sc", "P", "P", "In", "Sc", "Sc", "Sc", "In", "Sc", "In", "In", "Sc", "P", "P", "P", "P", "P", "Sc", "Ga", "Ga", "Ga", "Ga", "Ga", "P", "P", "P", "P", "P", "In", "In", "In", "In", "In", "P", "P", "P", "P", "P", "Ga", "Ga", "Ga", "Ga", "Ga", "P", "P", "P", "P", "P", "In", "In", "In", "In", "In", "P", "P", "P", "P", "P", "Ga", "Ga", "Ga", "Ga", "Ga", "P", "P", "P", "P", "P", "In", "In", "In", "In", "In", "P", "P", "P", "P", "Ga", "Ga", "Ga", "Ga", "Ga", "Sc", "Sc", "P", "Sc", "Sc", "P", "Sc", "Sc", "Sc", "P", "Sc", "P", "P", "P", "Sc", "P", "Sc", "Sc", "Sc", "Sc", "Sc", "Sc", "Sc", "P", "Sc", "Sc", "Sc", "Sc", "Sc", "Sc", "Sc", "Sc", "Sc", "Sc", "Sc", "Sc", "Sc", "Sc", "Sc", "Sc", "Sc", "Sc", "Sc", "Sc", "Sc", "Sc", "Sc", "Sc", "Sc", "Sc", "Sc"], "cartesian_positions_angstrom": [[-5.872, 7.952, -15.082], [-9.801, 8.502, -14.879], [-8.322, 6.314, -14.816], [1.74, 4.294, -14.471], [-7.672, 10.23, -14.381], [-1.17, 4.76, -14.332], [-3.418, 6.889, -14.669], [-3.464, 3.132, -14.41], [-5.64, 5.243, -13.912], [0.176, 1.877, -13.64], [-1.386, 6.949, -12.613], [-7.617, 6.15, -12.27], [-9.634, 7.869, -12.339], [-5.422, 8.052, -12.404], [-1.718, 3.206, -12.231], [-7.491, 9.527, -11.965], [3.147, 3.803, -11.734], [-3.25, 5.283, -11.738], [0.325, 4.99, -11.701], [-6.262, 4.732, -10.592], [1.611, 1.755, -10.139], [-7.566, 7.836, -9.97], [-6.067, 10.484, -9.675], [-4.507, 7.113, -9.604], [-1.981, 2.913, -9.617], [-4.027, 4.524, -9.174], [-0.158, 4.918, -9.24], [-8.178, 9.903, -8.334], [-7.794, 6.034, -8.276], [-0.126, 1.711, -8.281], [-2.06, 6.089, -7.954], [-7.959, 7.994, -6.932], [-3.873, 3.362, -6.967], [-4.101, 8.033, -7.085], [-0.003, -0.163, -6.966], [0.167, 3.742, -7.18], [-9.997, 7.973, -5.704], [-2.019, 7.981, -5.782], [-5.989, 8.012, -5.663], [2.003, 3.99, -5.71], [-1.887, 4.067, -5.843], [-6.003, 10.005, -4.164], [-2.001, 6.003, -4.164], [-6.003, 6.003, -4.164], [2.001, 2.001, -4.164], [-2.001, 2.001, -4.164], [-8.004, 6.003, -2.616], [0.0, 6.003, -2.616], [-4.002, 6.003, -2.616], [-8.004, 10.005, -2.616], [0.0, 2.001, -2.616], [-8.004, 8.004, -1.308], [-4.002, 4.002, -1.308], [-4.002, 8.004, -1.308], [0.0, 0.0, -1.308], [0.0, 4.002, -1.308], [-10.005, 8.004, 0.0], [-2.001, 8.004, 0.0], [-6.003, 8.004, 0.0], [2.001, 4.002, 0.0], [-2.001, 4.002, 0.0], [-6.003, 10.005, 1.549], [-2.001, 6.003, 1.549], [-6.003, 6.003, 1.549], [2.001, 2.001, 1.549], [-2.001, 2.001, 1.549], [-8.004, 6.003, 3.098], [0.0, 6.003, 3.098], [-4.002, 6.003, 3.098], [-8.004, 10.005, 3.098], [0.0, 2.001, 3.098], [-8.004, 8.004, 4.406], [-4.002, 4.002, 4.406], [-4.002, 8.004, 4.406], [0.0, 0.0, 4.406], [0.0, 4.002, 4.406], [-10.013, 8.151, 5.723], [-1.997, 7.943, 5.731], [-6.02, 7.965, 5.648], [2.012, 4.004, 5.728], [-1.982, 3.933, 5.739], [-6.237, 10.032, 7.024], [-6.007, 5.988, 7.21], [-2.042, 5.912, 7.305], [-1.496, 1.961, 7.328], [1.572, 2.119, 7.471], [-8.182, 5.939, 8.552], [-8.116, 10.212, 8.723], [-4.095, 6.067, 8.82], [-0.469, 5.943, 9.388], [-8.248, 8.007, 9.617], [-2.071, 1.355, 9.821], [-10.759, 8.766, 10.178], [-4.717, 4.232, 10.168], [-3.522, 9.134, 10.684], [-6.266, 9.998, 10.41], [-0.073, 3.375, 10.416], [-6.313, 7.483, 11.027], [-2.676, 6.141, 11.052], [3.171, 4.119, 11.978], [1.464, 2.073, 12.239], [-3.282, 2.524, 11.939], [-5.708, 5.056, 12.703], [-8.573, 8.262, 12.495], [-1.297, 4.508, 12.474], [-5.155, 8.615, 13.062], [-7.029, 10.459, 13.195], [-3.394, 6.802, 13.576], [-7.245, 6.641, 14.127], [-0.053, 3.001, 14.092], [1.743, 5.366, 14.123], [-1.008, 6.288, 14.642], [-2.958, 4.168, 14.483], [2.993, 2.97, 15.069], [-9.633, 7.291, 15.325], [-4.918, 6.196, 15.614], [-3.428, 8.648, 15.712], [-6.903, 8.633, 15.711], [0.855, 1.336, 15.971], [-2.131, 1.914, 16.769], [0.697, 3.254, 17.666], [-4.763, 3.89, 17.818], [-1.91, 5.056, 17.474], [-6.837, 6.563, 18.274], [-3.84, 7.252, 18.467], [-9.075, 9.033, 17.94], [-5.764, 9.74, 18.285], [-8.014, 11.928, 17.962], [0.269, 5.308, 19.972], [-0.572, 2.055, 20.284], [-1.947, 7.16, 20.767], [-2.844, 4.198, 20.515], [-8.123, 5.359, 20.935], [-5.131, 6.286, 20.996], [-10.328, 7.75, 20.625], [-7.295, 8.61, 20.695], [-9.562, 11.032, 20.67], [-2.548, 1.802, 22.843], [0.362, 3.05, 23.297], [-4.679, 4.358, 23.259], [-1.605, 5.3, 23.301], [-7.023, 6.806, 23.617], [-3.828, 7.441, 23.553], [-9.01, 9.322, 23.25], [-5.936, 9.894, 23.258], [-7.891, 12.216, 23.209]]}}], "notes_on_the_results": {"notes": ["in cell 1 the two interfaces together are rich in the semiconductor's anions, as the search could choose among a face's endings and add atoms; a real contact with fewer to draw on could have another barrier", "in its cell the two crystals have mixed, so the interface isn't abrupt: the barrier there is that of the mixed layer found, and not of the contact's own crystal and face, and the interface energy includes the heat of that reaction, as far as this thin cell and short search let it go", "the search could add or remove atoms at the chemical potentials given, as if from a reservoir, and the interface energy includes what that gained; had the two crystals been their only source, with pure elements left over or the alloy's proportions shifted, the same cells would give −3.41 J/m², or less if those elements reacted in turn", "along (001) this ordered alloy is a stack of pure planes, and the search tried only three of each face's four endings, so which parent compound's layer meets the contact, and a surplus of up to a plane, may come from that limit or from only a slight preference"]}, "run_times": ["structure search with the learned potential PET-MAD, 2 runs (86 to 146 atoms): 431 to 857 s each on 16 vCPUs (AMD EPYC).", "r²SCAN relaxation in our DFT code (146 atoms): 936 s on 16 vCPUs (Intel Xeon).", "r²SCAN single point in our DFT code (146 atoms): 1,740 s on 16 vCPUs (Intel Xeon)."]}